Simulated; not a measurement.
{"film": "amorphous Ga–Zn oxide (Ga:Zn = 5:1)", "defect": "one added H", "method": "Plane-wave PAW DFT in VASP 6.6.1, with the potentials In_d, Ga_d_GW, Zn, O and H, at 450 eV, in a periodic amorphous cell of about 72 metal atoms, made self-consistent at the one k-point (¼, ¼, ¼). Each run begins with a rough one in PBEsol, which in a charged cell gives a BRMIX warning, as it starts from neutral atoms. Every run is a single point at a structure that r²SCAN relaxed in our DFT code, in a cell that a learned potential had quenched. A defect's structure is a minimum from a search about one site. It needn't be the lowest there, nor its charge the stable one. The cell has one defect for about 100 O, and a uniform background cancels any charge. Its O are matched to the perfect film's by the least movement, which also names any vacant site, and a distance from the defect is from the nearest of that site and its H. r²SCAN and LAK are meta-GGAs, and HSE06 is a screened hybrid. A quadrupole coupling, as NMR sees it, is C_Q = eQV_zz/h, where V_zz is the largest principal value in size of the electric field gradient at the nucleus, with the atoms at rest and no spin. η is that tensor's asymmetry, from 0 to 1, and near 1 the sign of C_Q means little. Q is 2.85783 for ²H, −25.58 for ¹⁷O, 772 for ¹¹⁵In, 107 for ⁷¹Ga and 122 for ⁶⁷Zn, in mb (Pyykkö, Mol. Phys. 116, 1328, 2018), the last good to 8%. The cores are frozen, so their polarisation is left out. The atoms described are any H, any hydroxyl's O, the nearest metal to any H on metal and, where electrons are trapped, the nearby metal or pair of metals whose spheres gain most s electrons in r²SCAN. Beside an H, those must also match the metals that hold the electrons in our DFT code. If that leaves no O or no metal, the most changed one is added, which is that within 4 Å whose 1s level the defect moves most, up or down. In, Ga and Zn count as bonded to O within 2.65, 2.35 and 2.5 Å, and to H within 2.45, 2.2 and 2.25, and H to O within 1.3.", "film's_making": "The film is modelled by 8 cubic, periodic and stoichiometric cells of 174 atoms, with no surface and no hydrogen of their own. A learned potential cooled each from a melt, at 10 K/ps from 1,900 to 700 K, at no pressure. r²SCAN relaxed the cells to zero pressure, though a cube keeps a shear stress of about 1 GPa, and aged them: it put a vacancy (neutral, and +2) or a proton at each O, or a hydride beside each metal atom, relaxed, undid that and relaxed again, and kept any form that was over 0.04 eV lower with no O–O or metal–metal bond. A wider search can still find lower ones. A sputtered or ALD film isn't made so, and its structure may differ.", "known_errors": "Against PySCF's r²SCAN with all electrons in 11 small molecules, the gradients at In, Ga and Zn were on average 10 to 12% too small with the usual potentials, and 2 to 4% with semicore ones, which free the next s and p shells. With either they were about 4% too small at O, and 3% too large at H. In four cells of amorphous InGaZnO₄, semicore potentials raised In's by 10%, Ga's by 9% and Zn's by 4%. No value here is corrected for that. In five defects' cells with the usual potentials, a cutoff of 600 eV or four k-points moved an element's in r²SCAN by under 1% on average. No larger cell was tried, and no second code has repeated a film.", "lab_check": "Against seven measured couplings of Zn, Ga and O in crystalline oxides and hydroxides, r²SCAN's median miss was 20%, which misses our bar of 15%, LAK's 20% and HSE06's 18%. r²SCAN's were 20 to 26% too small at three Ga, 43% at the one Zn, and up to 17% too large at three O. With semicore potentials, which we tried afterwards, its median miss was 18%. We found none at In or H, or in a film.", "series": "Quadrupole couplings: added H atoms in amorphous Ga–Zn oxide (Ga:Zn = 5:1)", "cell": {"name": "cell 8, site 133", "atoms_with_no_defect": "Ga60 Zn12 O102", "side_Å": 12.8, "film's_density_g/cm³": 5.2}, "charge": "−1", "hydrogen_is": "H on metal", "atoms_within_4_Å_of_the_defect_or_described_below,_by_their_numbers_in_this_cell,_xyz_in_Å": "H 174: 0.00 0.00 0.00; Ga 51: 0.84 0.39 1.38; Ga 20: -0.46 -1.80 0.21; O 122: -0.38 -1.43 -1.68; O 78: 0.95 -1.53 1.51; O 133: -0.80 1.46 1.70; O 168: 2.32 1.17 0.53; Ga 52: 0.72 -0.25 -2.55; O 106: -1.93 -1.37 1.35; O 155: 1.12 1.46 -2.03; Ga 25: -2.32 0.50 2.24; Ga 37: -0.93 3.13 0.83; O 93: 1.49 0.70 3.16; Ga 18: -1.99 -1.68 -2.53; O 123: -0.68 -3.64 0.06; O 149: 2.30 -1.16 -2.66; Ga 19: 2.92 1.69 -1.57; Ga 40: 0.04 3.09 -2.21; O 75: 0.23 3.77 -0.48; O 103: -2.95 -2.33 -1.13; O 119: -1.60 2.44 -2.65; O 142: -2.65 2.99 0.09", "about_this_form": ["This form came from a search for H on metal, which usually isn't the lowest at this charge: in r²SCAN a hydroxyl beside a metal–metal bond is often lower."], "nuclei": [{"nucleus": "²H of atom 174", "is": "an H on metal", "neighbours_(and_how_many_O_each_metal_has)": "Ga at 1.66 Å (4 O), Ga at 1.87 Å (4 O); nearest O at 2.24 and 2.35 Å", "C_Q_MHz": {"r²SCAN": 0.048, "LAK": 0.051, "HSE06": 0.049}, "η": {"r²SCAN": 0.63, "LAK": 0.62, "HSE06": 0.66}}, {"nucleus": "¹⁷O of atom 78", "is": "the most changed O within 4 Å", "neighbours_(and_how_many_O_each_metal_has)": "Ga at 1.88 Å (5 O), Ga at 1.93 Å (4 O), Ga at 1.94 Å (4 O)", "from_the_defect_Å": 2.35, "in_the_perfect_film": "Ga at 1.86 Å (4 O), Ga at 1.94 Å (4 O), Ga at 1.96 Å (5 O)", "moved_from_there_Å": 0.23, "in_the_perfect_film_in_r²SCAN": {"C_Q_MHz": 5.93, "η": 0.23}, "C_Q_MHz": {"r²SCAN": 4.68, "LAK": 4.33, "HSE06": 4.87}, "η": {"r²SCAN": 0.28, "LAK": 0.31, "HSE06": 0.29}}, {"nucleus": "⁷¹Ga of atom 51", "is": "the nearest metal to an H on metal", "neighbours": "O at 1.88, 1.92, 1.93 and 1.98 Å; H at 1.66 Å; nearest metal Ga at 2.80 Å", "from_the_defect_Å": 1.66, "in_the_perfect_film": "O at 1.83, 1.85, 1.86 and 1.89 Å; nearest metal Ga at 3.03 Å", "moved_from_there_Å": 0.22, "in_the_perfect_film_in_r²SCAN": {"C_Q_MHz": -8.0, "η": 0.48}, "C_Q_MHz": {"r²SCAN": -16.6, "LAK": -16.7, "HSE06": -17.0}, "η": {"r²SCAN": 0.29, "LAK": 0.29, "HSE06": 0.29}}], "other_atoms_within_4_Å": {"columns": "the atom (and its neighbours), its distance from the defect in Å, C_Q in MHz in the perfect film in r²SCAN, the same here in r²SCAN, LAK and HSE06, and η here in r²SCAN", "rows": ["Ga 20 (4 O and 1 H, was 4 O) 1.87 17.7 15.2 15.3 15.5 0.64", "O 122 (Ga3) 2.24 5.81 5.64 5.21 5.86 0.23", "O 133 (Ga3) 2.38 5.82 5.55 5.27 5.73 0.43", "O 168 (Ga4) 2.66 -3.70 -2.79 -2.65 -2.90 0.85", "Ga 52 (4 O) 2.66 12.8 17.4 17.4 17.9 0.52", "O 106 (Ga3Zn) 2.73 3.97 3.44 3.31 3.54 0.45", "O 155 (Ga3) 2.74 5.97 6.16 5.81 6.33 0.11", "Ga 25 (5 O) 3.26 7.5 -8.8 -9.1 -9.2 0.75", "Ga 37 (4 O) 3.37 9.8 9.3 9.4 9.5 0.97", "O 93 (Ga3) 3.56 5.60 5.75 5.40 5.92 0.28", "Ga 18 (4 O) 3.63 13.6 -8.4 -8.4 -8.8 0.62", "O 123 (Ga3, was Ga2) 3.70 5.39 6.38 5.99 6.55 0.27", "O 149 (Ga2Zn) 3.71 5.46 5.75 5.38 5.91 0.26", "Ga 19 (5 O) 3.72 10.9 -10.4 -10.6 -10.8 0.79", "Ga 40 (5 O) 3.80 -24.9 -23.4 -23.6 -24.5 0.56", "O 75 (Ga3) 3.81 5.99 5.74 5.45 5.89 0.67", "O 103 (Ga2Zn) 3.92 4.54 5.74 5.40 5.88 0.23", "O 119 (Ga2Zn) 3.94 4.39 4.35 4.07 4.47 0.94", "O 142 (Ga2Zn) 4.00 6.20 6.14 5.77 6.31 0.34"]}, "run_times": ["r²SCAN ground state, with core levels and field gradients, in VASP, 2 runs (174 to 175 atoms): 738 to 838 s each on 16 vCPUs (AMD EPYC, Intel Xeon).", "LAK ground state, with core levels and field gradients, in VASP (175 atoms): 755 s on 16 vCPUs (AMD EPYC).", "HSE06 ground state, with core levels and field gradients, in VASP (175 atoms): 3,482 s on 16 vCPUs (AMD EPYC)."]}